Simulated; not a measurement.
{"formula": "Hf2CuAl3", "space_group": "P6_3/mmc", "property": "electric field gradients and quadrupole couplings", "method": {"name": "r²SCAN", "program": "dft", "known_error": "In our tests on 74 crystals, none a known magnet or with a U, 83 quadrupole couplings lay typically 10% from the measured ones, but small ones can be far off, and in four salts with nearly degenerate d orbitals Fe's Mössbauer splittings were mostly 1.6 to 3 times too large."}, "notes": ["The gradients are for atoms at rest. Vzz is the tensor's principal value of largest size. A coupling is the size of eQVzz/h, for the isotope's tabulated quadrupole moment Q (Stone, IAEA, INDC(NDS)-0833, 2021).", "Spin–orbit coupling is left out, which can move the gradients at and beside Hf. In our tests it moved some heavy elements' by next to nothing, and Bi's in Bi₂Se₃ by over half.", "The gradients are those of the magnetic state, whose order, uneven filling of the orbitals or slight distortion can give a site a gradient or an asymmetry that the structure's symmetry forbids. Where it makes a site's atoms differ, the largest is given. An NQR line leaves out the hyperfine field of that order, which would split it."], "caution": "Some of these results are doubtful; see the notes after them.", "values": {"sites": {"Hf": {"Vzz_1e21_V_per_m2": -3.24, "asymmetry": 0.0, "isotope": "177Hf", "quadrupole_coupling_size_MHz": 264, "highest_NQR_line_MHz": 56.7}, "Cu": {"Vzz_1e21_V_per_m2": 2.92, "asymmetry": 0.0, "Vzz_axis": "along c", "isotope": "63Cu", "quadrupole_coupling_size_MHz": 15.5, "highest_NQR_line_MHz": 7.77}, "Al": {"Vzz_1e21_V_per_m2": 0.99, "asymmetry": 0.34, "isotope": "27Al", "quadrupole_coupling_size_MHz": 3.5, "highest_NQR_line_MHz": 1.03}}}, "structure": {"cell": {"a": 5.264, "c": 8.206}, "sites": [["Hf", "4f", "1/3", "2/3", 0.0673], ["Cu", "2a", 0, 0, 0], ["Al", "6h", 0.8312, 0.6624, 0.25]], "relaxed_in": "r²SCAN", "starting_structure": "a calculated one from the Alexandria database"}, "ground_state": {"method": "r²SCAN", "program": "dft", "energy_above_hull_meV_per_atom": 5, "magnetic_order": "ferromagnetic"}, "notes_on_the_results": {"notes": ["By Löwdin's projections, Cu's d orbitals hold 9.67 electrons, and dxy + dx²−y² − (dxz + dyz)/2 − dz² is +0.01, with z along the axis of Vzz. These counts move charge from anions to cations, so they compare only between sites with like neighbours, and to about 0.03 electron. A positive imbalance makes Vzz more positive, but uneven p orbitals, which aren't counted, often outweigh it.", "At Hf and Al, a coarser mesh of k-points may change the gradient by up to a quarter, or by 0.04 × 10²¹ V/m² where it is small.", "The remaining notes are on the crystal's structure and ground state.", "The crystal lies 5 meV per atom above another structure of this formula, one from the Materials Project in space group R-3m.", "DFT often gives a metal weak moments that the real one lacks, so this one's may not be real."]}, "run_times": {"this_property": ["r²SCAN single point with electric field gradients, 2 runs (12 atoms, spin-polarised): 28 s (600 k-points) and 38 s (1,152 k-points) on 16 vCPUs (AMD EPYC).", "r²SCAN single point, 2 runs (12 atoms, 864 k-points, spin-polarised): 37 to 38 s each on 16 vCPUs (AMD EPYC).", "Together these used 38 vCPU-minutes."]}}